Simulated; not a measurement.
{"material": "amorphous Ge₄₀Sb₂₃Te₃₇", "nominal_atomic_percent": {"Ge": 40.0, "Sb": 23.0, "Te": 37.0}, "how_its_cells_were_made": "A learned potential (a NEP) cooled 6 melts of about 100 atoms (starting temperature 1200 K) at 0.7 K/ps, under 0.3 GPa, and another, PET-MAD, annealed them. VASP, in r²SCAN+rVV10 without spin, then relaxed each glass's atoms and volume at 0 K. The melts were cooled under a load, which was chosen to bring six trial glasses near their measured densities. So fast a quench leaves more disorder than a real glass has, and the composition may really crystallise or unmix.", "cells": 6, "density": {"method": "The volume that VASP's r²SCAN+rVV10 gave after the learned potential's quench.", "known_error": "It was about 4% under the measured density in 32 chalcogenide glasses and films.", "g_per_cm3": 5.68}, "thermal_conductivity": {"method": "Calculated by the harmonic theory of Allen and Feldman, in r²SCAN+rVV10 without spin, by our plane-wave PAW DFT code. That relaxed each cell's atoms again at its volume, to 0.003 eV/Å, and found its force constants by perturbation theory, at 300 eV and Γ. They were interpolated to 4×4×4 wavevectors. The long-ranged forces of the Born charges are left out in every cell, where the filled and empty levels at that k-point, which may be a defect's, lie within 0.5 eV, and the levels there are smeared by 0.05 eV. A mode's diffusivity sums its couplings to the others by the heat flux, and we gave that sum's delta function a Gaussian's standard deviation of 0.32 to 0.34 meV, which is four spacings of the lower half of the modes. The modes have Bose–Einstein statistics, and the structure is frozen at every temperature. Anharmonicity, the long free paths of sound waves, any electrons' heat and a film's interfaces are left out.", "known_error": "It usually reads low, and it failed its check on changes. For about 35 chalcogenide glasses and films at room temperature, it gave a median of about 0.75 of the measured value, and 0.6 to 1.15 for eight in ten. Most bulk selenides read about 0.7, as did Ge₂Sb₂Te₅, the best-measured film, while one laboratory's films and two Te-rich glasses mostly read high. It followed the changes among bulk Ge–Ga–Se glasses, but among like tellurides it did worse than assuming none. Other temperatures are unchecked, and many such glasses soften or crystallise below 600 K.", "numerical_tests": "In tests on about ten chalcogenide cells, another k-point moved the value at 300 K by up to 4%, and the recommended 500 eV by about 1% at most. Leaving out the Born charges' forces lowered it by 2 to 6%. VASP's force constants, with our own sum, gave 7% more in one cell. Twice the atoms moved GeSe₂'s by −1 ± 3%.", "at_300_k_w_per_m_k": 0.167, "its_standard_error_over_the_cells": 0.005, "by_cell_at_300_k_w_per_m_k": {"1": 0.174, "2": 0.15, "3": 0.183, "4": 0.163, "5": 0.174, "6": 0.157}, "thermal_diffusivity_at_300_k_mm2_per_s": 0.127, "by_temperature_w_per_m_k": {"100 K": 0.155, "150 K": 0.162, "200 K": 0.165, "250 K": 0.166, "300 K": 0.167, "400 K": 0.167, "500 K": 0.168, "600 K": 0.168}}, "minimum_thermal_conductivity": {"method": "Cahill and Pohl's formula, for comparison, with the speeds of sound from Voigt's averages of VASP's r²SCAN+rVV10 elastic constants. For those a learned potential proposed how the ions follow a strain.", "known_error": "It reads high. For about 35 chalcogenides, the value at 300 K was a median 1.3 times the measured one, and 1.1 to 2.1 for eight in ten. Such cells' Young's moduli average about 14% under the measured ones, so the speeds are probably a little low.", "longitudinal_and_transverse_speeds_km_per_s": [2.67, 1.49], "at_300_k_w_per_m_k": 0.32, "at_high_temperature_w_per_m_k": 0.32}, "thermodynamics": {"method": "Our harmonic sums over the same r²SCAN+rVV10 modes of our DFT code, at constant volume.", "known_error": "They weren't checked against measurements. They leave out anharmonicity, expansion, the glass transition and the configurational entropy.", "heat_capacity_j_per_g_k": {"100 K": 0.185, "150 K": 0.211, "200 K": 0.222, "250 K": 0.228, "300 K": 0.231, "400 K": 0.235, "500 K": 0.236, "600 K": 0.237}, "vibrational_entropy_at_300_k_j_per_k_and_mole_of_atoms": 44.9, "zero_point_energy_mev_per_atom": 21.7}, "vibrations": {"method": "Our sums over the same harmonic r²SCAN+rVV10 modes and Allen–Feldman diffusivities of our DFT code, with the cells pooled. A participation ratio is 1 where all atoms share a mode's energy equally.", "known_error": "They weren't checked against measurements. In four cells of various glasses, VASP's wavenumbers agreed within about 5 cm⁻¹ (root mean square). So small a cell describes the lowest band poorly, and overstates a localised mode's participation ratio.", "columns": ["per cent of the modes", "their mean diffusivity in mm²/s", "per cent of the conductivity at 300 K", "their mean participation ratio at Γ"], "by_wavenumber_per_cm": {"0 to 20": [1.9, 0.608, 9.3, 0.3], "20 to 40": [9.1, 0.321, 23.8, 0.43], "40 to 60": [14.4, 0.224, 26.1, 0.47], "60 to 80": [15.1, 0.166, 20.4, 0.49], "80 to 100": [9.4, 0.106, 8.1, 0.37], "100 to 120": [5.4, 0.066, 2.9, 0.24], "120 to 140": [7.4, 0.054, 3.2, 0.24], "140 to 160": [9.3, 0.043, 3.2, 0.21], "160 to 180": [6.8, 0.024, 1.3, 0.16], "180 to 200": [5.7, 0.016, 0.7, 0.1], "200 to 220": [6.1, 0.015, 0.7, 0.09], "220 to 240": [4.1, 0.009, 0.3, 0.07], "240 to 260": [2.9, 0.006, 0.1, 0.07], "260 to 280": [1.7, 0.004, 0.0, 0.05], "280 to 300": [0.4, 0.005, 0.0, 0.04]}}, "run_times": ["r²SCAN+rVV10 relaxation, perturbation theory and Allen–Feldman sums in our DFT code, 6 runs (97 to 103 atoms): 906 to 2,932 s each on 16 vCPUs (AMD EPYC, Intel Xeon)."]}